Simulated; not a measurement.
{"material": "amorphous SiO₂/largely crystalline HfO₂ with an oxide layer of 50% Ga and 50% Li", "family": "dipole layers between amorphous silica and largely crystalline hafnia", "design": {"dopant": "Li", "codopant": "Ga", "share": 50}, "added_cations_1e14_per_cm2": {"Ga": 3.63, "Li": 3.63}, "method": "Learned potentials made this structure. NEP89 quenched the two films, and PET-MAD relaxed them, and then, with every mass set to 25 u, melted the middle of the stack at 5000 K, held it at 3200 K for 4.5 ps, cooled it to 1400 K in 9 ps and then to 100 K, and relaxed it. r²SCAN at 500 eV (PAW, Γ point, dipole correction) then relaxed it for up to 12 steps, towards 0.12 eV/Å. Atoms tagged 0 stayed where the potentials put them, and those tagged 2 moved as one body. The undoped stacks' and crystalline oxides' values were calculated beforehand in the DFT code, with the same PAW files. A threshold shift is the vacuum step of a blank, which is the same stack with a layer of HfO₂, less this stack's.", "check_against_measurements": "This method missed its check: for six elements, differences between mean shifts were 0.32 V off, where 0.25 was allowed and predicting no change gives 0.44. That supports a large change's direction, and not its size. The other quantities are unchecked. No measured shift was compared for Ga. No measured shift was compared for Li.", "limits": "There is no silicon channel, gate metal or fixed charge, and the layer was put at the interface by hand. The potentials have no explicit long-range electrostatics. PET-MAD's energies favour large dipoles more than r²SCAN's do, so it probably exaggerates differences between layers. The slab's free faces can set its gap. The melt's height is fixed by an assumed volume for each oxide, which the added thickness mostly repeats.", "note": "This is one small glass. Its step scatters from glass to glass by 0.6 to 1.2 V, depending on the layer, so only the mean of many is a prediction. A state's shares are as the DFT code divides it among the atoms, and another division would give other shares.", "zero_of_the_shifts": "The blank only adds HfO₂ to HfO₂, which should shift nothing, yet its vacuum step lies 0.26 ± 0.05 V from that of the stack with no layer, for an unknown cause. So the zero of these shifts is unsure by about that much, and those from the blank were mostly more negative than the measured ones.", "threshold_shift_of_all_cells_V": {"mean": -0.603, "standard_error": 0.082, "cells": 127, "mean_from_the_stack_with_no_layer": -0.336}, "r2SCAN": {"vacuum_step_hafnia_less_silica_eV": 0.182, "slab_gap_eV": 3.459, "highest_filled_state_shares": {"Si": 0.0, "O": 0.96, "Hf": 0.04, "Ga": 0.0, "Li": 0.0}, "lowest_empty_state_shares": {"Si": 0.09, "O": 0.61, "Hf": 0.19, "Ga": 0.06, "Li": 0.04}, "threshold_shift_V": -1.787, "largest_force_left_eV_per_angstrom": 0.08, "dopants": {"Ga": {"effective_coordination_number": 3.9, "oxygen_bond_angstrom": 1.847, "share_of_its_oxygens_on_Si": 0.33, "share_of_its_oxygens_on_Hf": 0.73}, "Li": {"effective_coordination_number": 2.74, "oxygen_bond_angstrom": 1.934, "share_of_its_oxygens_on_Si": 0.92, "share_of_its_oxygens_on_Hf": 0.25}}, "Si_O_Si_bridges": 42, "oxygens_on_one_Si": 13, "O_O_bonds": 0}, "structure_from_the_learned_potentials": {"cell_angstrom": [10.5, 10.5, 28.0], "elements": "Si Si O O Si O O Si O Si Si Si O O O O Si Si O O O O Si O O O O O Si O Si O O O O O Si O Si O Si O O O O O O O O O Si O Si Si Si Si O Si O O O O O Si Si O O O O O O Si O Hf O Hf O O O O O O O O O Hf O Hf Hf O O O O O O Hf Hf O Hf Hf O O O O O O Hf Hf O Hf Hf Hf O O Hf O Hf O O Hf O Hf O O Hf Hf O Hf O O O O O O Hf O O O O Hf O Hf O O O O Ga O Ga Li O Li O O O Ga O Ga Li Li", "tags": "0110000100011010001011010101101001010110101110000001011100011110110101012221211111212112122112121111211222211121222122222222121122211122112211111111111111111111", "positions_angstrom": [[4.136, 7.156, 6.371], [7.368, 8.534, 12.548], [7.414, 2.713, 11.192], [8.192, 3.64, 8.689], [0.783, 10.255, 6.023], [3.46, 0.611, 9.055], [5.888, 6.121, 8.589], [5.285, 6.57, 11.629], [10.328, 5.417, 7.968], [1.398, 2.364, 6.516], [1.23, 7.497, 5.942], [0.254, 7.908, 13.546], [8.594, 9.04, 11.578], [1.045, 3.868, 6.092], [2.675, 4.354, 10.522], [9.166, 0.664, 8.888], [3.33, 0.616, 7.447], [4.938, 7.411, 8.986], [1.815, 10.185, 14.17], [4.761, 0.127, 6.908], [6.059, 1.856, 13.651], [2.34, 6.281, 12.304], [5.347, 4.935, 7.567], [3.205, 0.24, 11.67], [4.253, 4.158, 8.476], [6.261, 4.705, 13.441], [7.31, 9.97, 7.124], [1.234, 6.351, 9.926], [10.049, 8.944, 10.818], [4.71, 5.647, 6.252], [8.537, 3.402, 10.223], [0.608, 2.029, 7.897], [0.932, 1.259, 5.387], [1.607, 1.828, 10.267], [3.703, 7.352, 7.93], [5.176, 5.009, 11.031], [5.804, 9.42, 7.192], [4.29, 2.454, 10.627], [10.338, 4.93, 13.345], [8.168, 1.87, 6.742], [0.125, 1.322, 9.439], [9.794, 10.191, 6.619], [4.228, 0.017, 14.032], [6.776, 7.294, 11.539], [4.808, 7.052, 13.085], [0.265, 6.257, 5.498], [1.03, 7.616, 7.571], [5.348, 8.243, 6.124], [2.071, 10.156, 7.041], [5.714, 8.797, 8.696], [7.937, 3.423, 7.116], [9.899, 2.543, 10.365], [8.584, 0.428, 7.366], [3.103, 1.297, 10.431], [4.187, 4.019, 10.134], [1.696, 5.442, 11.134], [6.418, 3.913, 6.939], [10.377, 4.962, 6.405], [2.784, 7.264, 5.514], [4.413, 7.357, 10.493], [0.293, 10.275, 10.299], [8.514, 4.892, 10.942], [9.05, 3.982, 13.568], [0.256, 6.779, 8.736], [2.863, 0.478, 13.241], [0.524, 8.341, 12.004], [2.973, 2.084, 6.818], [9.721, 7.768, 9.604], [0.846, 8.879, 5.172], [0.544, 4.57, 11.919], [8.918, 4.305, 6.161], [5.85, 0.3, 14.074], [3.667, 0.262, 22.764], [10.287, 7.26, 21.301], [6.153, 2.01, 21.001], [9.572, 5.346, 18.647], [6.151, 5.509, 21.008], [0.621, 5.331, 17.36], [10.452, 3.58, 19.218], [10.161, 7.888, 16.534], [4.238, 9.062, 17.001], [0.446, 10.456, 16.859], [0.902, 9.008, 21.008], [7.072, 1.202, 18.195], [0.899, 5.51, 21.014], [10.115, 9.114, 18.276], [9.393, 2.266, 17.349], [2.374, 2.011, 22.393], [6.347, 10.072, 17.526], [8.916, 3.759, 22.769], [8.876, 2.015, 20.805], [1.515, 7.49, 14.532], [4.141, 2.367, 15.692], [3.629, 2.017, 20.809], [3.267, 6.553, 16.086], [10.287, 3.76, 21.298], [0.787, 1.739, 18.208], [3.73, 4.526, 14.301], [9.63, 2.992, 15.535], [5.645, 3.505, 14.884], [6.152, 9.009, 21.006], [9.819, 8.988, 14.32], [7.52, 3.362, 15.74], [3.628, 9.008, 20.812], [3.665, 3.759, 22.767], [8.874, 5.509, 20.812], [2.373, 5.508, 22.398], [3.345, 9.429, 18.803], [2.372, 2.039, 13.3], [1.37, 6.964, 16.718], [2.373, 9.008, 22.396], [8.267, 7.805, 15.871], [8.916, 0.262, 22.759], [8.914, 7.26, 22.771], [7.622, 9.008, 22.394], [9.977, 7.237, 19.169], [10.29, 0.26, 21.292], [6.474, 3.758, 22.819], [3.624, 5.509, 20.811], [7.624, 2.011, 22.389], [3.664, 7.259, 22.766], [5.04, 0.26, 21.294], [6.477, 0.262, 22.819], [1.224, 3.758, 22.825], [3.249, 6.404, 14.024], [7.622, 5.508, 22.396], [4.666, 7.366, 19.1], [2.495, 3.083, 14.981], [1.227, 0.261, 22.819], [1.224, 7.262, 22.828], [6.474, 7.26, 22.821], [5.511, 5.052, 16.606], [5.076, 10.386, 19.112], [10.096, 0.406, 19.209], [5.036, 3.759, 21.294], [8.876, 9.006, 20.811], [2.363, 0.612, 18.585], [8.293, 9.274, 17.418], [0.902, 2.011, 21.006], [5.037, 7.258, 21.295], [0.764, 4.405, 14.575], [4.865, 6.981, 17.252], [6.474, 7.872, 16.696], [6.38, 10.453, 15.528], [7.555, 7.854, 13.981], [7.803, 4.077, 18.732], [8.312, 2.244, 18.921], [9.842, 1.44, 14.476], [0.191, 10.454, 15.067], [0.802, 2.644, 11.739], [8.44, 5.933, 16.867], [3.388, 10.123, 15.725], [1.713, 8.256, 18.158], [6.478, 9.92, 12.792], [1.181, 2.583, 16.374], [7.181, 4.578, 17.105], [9.924, 6.482, 13.471], [7.564, 4.142, 12.418], [6.366, 1.364, 11.744], [8.112, 6.605, 10.278]]}, "structure_after_r2SCAN": {"cell_angstrom": [10.5, 10.5, 28.0], "elements": "Si Si O O Si O O Si O Si Si Si O O O O Si Si O O O O Si O O O O O Si O Si O O O O O Si O Si O Si O O O O O O O O O Si O Si Si Si Si O Si O O O O O Si Si O O O O O O Si O Hf O Hf O O O O O O O O O Hf O Hf Hf O O O O O O Hf Hf O Hf Hf O O O O O O Hf Hf O Hf Hf Hf O O Hf O Hf O O Hf O Hf O O Hf Hf O Hf O O O O O O Hf O O O O Hf O Hf O O O O Ga O Ga Li O Li O O O Ga O Ga Li Li", "tags": "0110000100011010001011010101101001010110101110000001011100011110110101012221211111212112122112121111211222211121222122222222121122211122112211111111111111111111", "positions_angstrom": [[4.136, 7.156, 6.371], [7.366, 8.538, 12.508], [7.4, 2.714, 11.171], [8.192, 3.64, 8.689], [0.783, 10.255, 6.023], [3.46, 0.611, 9.055], [5.888, 6.121, 8.589], [5.299, 6.561, 11.619], [10.328, 5.417, 7.968], [1.398, 2.364, 6.516], [1.23, 7.497, 5.942], [0.275, 7.869, 13.516], [8.597, 9.044, 11.542], [1.045, 3.868, 6.092], [2.665, 4.331, 10.474], [9.166, 0.664, 8.888], [3.33, 0.616, 7.447], [4.938, 7.411, 8.986], [1.817, 10.122, 14.106], [4.761, 0.127, 6.908], [6.027, 1.851, 13.586], [2.379, 6.243, 12.266], [5.347, 4.935, 7.567], [3.227, 0.206, 11.642], [4.253, 4.158, 8.476], [6.285, 4.74, 13.423], [7.31, 9.97, 7.124], [1.239, 6.344, 9.911], [10.054, 8.937, 10.806], [4.71, 5.647, 6.252], [8.535, 3.401, 10.223], [0.608, 2.029, 7.897], [0.932, 1.259, 5.387], [1.601, 1.815, 10.278], [3.703, 7.352, 7.93], [5.172, 5.0, 11.019], [5.804, 9.42, 7.192], [4.292, 2.445, 10.629], [10.356, 4.899, 13.316], [8.168, 1.87, 6.742], [0.125, 1.322, 9.443], [9.794, 10.191, 6.619], [4.236, -0.01, 14.012], [6.782, 7.294, 11.493], [4.828, 7.064, 13.069], [0.265, 6.257, 5.498], [1.03, 7.616, 7.571], [5.348, 8.243, 6.124], [2.071, 10.156, 7.041], [5.714, 8.797, 8.696], [7.937, 3.423, 7.116], [9.893, 2.536, 10.362], [8.584, 0.428, 7.366], [3.101, 1.288, 10.435], [4.186, 4.011, 10.132], [1.702, 5.416, 11.11], [6.418, 3.913, 6.939], [10.377, 4.962, 6.405], [2.784, 7.264, 5.514], [4.414, 7.346, 10.488], [0.296, 10.263, 10.274], [8.52, 4.887, 10.938], [9.074, 3.942, 13.531], [0.256, 6.779, 8.736], [2.876, 0.432, 13.213], [0.527, 8.308, 11.97], [2.973, 2.084, 6.818], [9.72, 7.765, 9.586], [0.846, 8.879, 5.172], [0.551, 4.541, 11.884], [8.918, 4.305, 6.161], [5.856, 0.293, 14.02], [3.765, 0.166, 22.69], [10.384, 7.164, 21.226], [6.251, 1.915, 20.926], [9.634, 5.245, 18.584], [6.248, 5.414, 20.933], [0.674, 5.242, 17.286], [10.529, 3.481, 19.14], [10.207, 7.802, 16.466], [4.277, 8.973, 16.928], [0.476, 10.39, 16.8], [0.999, 8.912, 20.934], [7.157, 1.108, 18.126], [0.997, 5.415, 20.939], [10.157, 9.02, 18.227], [9.437, 2.19, 17.284], [2.472, 1.915, 22.318], [6.412, 10.001, 17.449], [9.013, 3.663, 22.695], [8.974, 1.92, 20.73], [1.539, 7.441, 14.482], [4.161, 2.359, 15.655], [3.727, 1.922, 20.734], [3.303, 6.482, 16.039], [10.384, 3.664, 21.223], [0.852, 1.654, 18.134], [3.752, 4.49, 14.216], [9.659, 2.928, 15.487], [5.649, 3.506, 14.847], [6.249, 8.913, 20.931], [9.832, 8.942, 14.279], [7.538, 3.281, 15.67], [3.725, 8.912, 20.737], [3.762, 3.664, 22.692], [8.971, 5.413, 20.738], [2.47, 5.413, 22.323], [3.406, 9.358, 18.741], [2.382, 1.993, 13.262], [1.409, 6.893, 16.68], [2.47, 8.913, 22.321], [8.319, 7.71, 15.81], [9.013, 0.167, 22.685], [9.012, 7.164, 22.696], [7.72, 8.913, 22.319], [10.061, 7.134, 19.092], [10.388, 0.165, 21.218], [6.572, 3.663, 22.744], [3.722, 5.413, 20.736], [7.721, 1.915, 22.315], [3.762, 7.163, 22.691], [5.137, 0.165, 21.22], [6.574, 0.166, 22.744], [1.322, 3.663, 22.75], [3.282, 6.375, 13.988], [7.719, 5.413, 22.321], [4.763, 7.269, 19.028], [2.519, 3.051, 14.932], [1.324, 0.165, 22.744], [1.322, 7.166, 22.754], [6.571, 7.165, 22.747], [5.562, 4.975, 16.542], [5.15, 10.289, 19.033], [10.173, 0.319, 19.14], [5.134, 3.664, 21.219], [8.974, 8.91, 20.736], [2.448, 0.546, 18.475], [8.343, 9.176, 17.344], [1.0, 1.916, 20.931], [5.134, 7.162, 21.22], [0.794, 4.374, 14.528], [4.919, 6.916, 17.181], [6.521, 7.795, 16.598], [6.418, 10.438, 15.458], [7.572, 7.845, 13.923], [7.863, 3.98, 18.676], [8.383, 2.153, 18.873], [9.879, 1.4, 14.398], [0.199, 10.408, 15.02], [0.767, 2.584, 11.784], [8.487, 5.832, 16.798], [3.373, 10.04, 15.697], [1.76, 8.214, 18.086], [6.466, 9.914, 12.73], [1.214, 2.508, 16.299], [7.23, 4.479, 17.056], [9.932, 6.449, 13.437], [7.576, 4.121, 12.42], [6.228, 1.435, 11.676], [8.141, 6.603, 10.298]]}, "run_times": ["melt and quench of 2 cells with the learned potential PET-MAD, 64 runs (160 atoms): 3,092 to 6,317 s each on 4 vCPUs (AMD EPYC, Intel Xeon).", "r²SCAN relaxation, 128 runs (160 atoms): 94 to 675 s each on 16 vCPUs (AMD EPYC, Intel Xeon).", "HSE06 single point, 4 runs (160 atoms): 408 to 799 s each on 16 vCPUs (AMD EPYC, Intel Xeon)."]}